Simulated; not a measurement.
{"formula": "EuRu4Sb12", "space_group": "Im-3", "property": "relaxed structure and ground state", "method": {"name": "r²SCAN+rVV10", "program": "dft", "spin_orbit_shift_from": {"band gap": "r²SCAN+rVV10+SOC", "formation energy": "r²SCAN+rVV10+SOC"}, "in_general": "The crystal is relaxed with density functional theory in a plane-wave PAW code, using r²SCAN+rVV10, with spin. That is r²SCAN, a meta-GGA functional, with the nonlocal rVV10 term for dispersion forces. DFT starts from a learned potential's guess (PET-MAD or PET-OMat) where that lies near the starting structure, and from the starting structure too where the guess goes far. A few collinear magnetic orders are tried wherever a moment survives, and the relaxation keeps the starting symmetry unless such an order lowers it. All this is at 0 K, for perfectly ordered crystals, without zero-point energy, spin–orbit coupling or a Hubbard U.", "caveats": ["r²SCAN puts Eu's filled 4f levels too high, which narrows the gap of a compound of divalent Eu or closes it, and its volume can be 5% too small. It also binds trivalent Eu too weakly, by about 0.6 eV for each Eu atom beyond its usual error, in our test against measurement."]}, "notes": ["r²SCAN puts Eu's filled 4f levels too high, which narrows the gap of a compound of divalent Eu or closes it, and its volume can be 5% too small. It also binds trivalent Eu too weakly, by about 0.6 eV for each Eu atom beyond its usual error, in our test against measurement."], "caution": "Some of these results are doubtful; see the notes after them.", "values": {"volume_Å3_per_atom": 23.69, "density_g_per_cm3": 8.32, "formation_energy_eV_per_atom": -0.374, "cohesive_energy_eV_per_atom": 4.06, "band_gap_eV": 0.0, "formation_energy_with_spin_orbit_eV_per_atom": -0.373, "band_gap_with_spin_orbit_eV": 0.0, "magnetic_order": "ferromagnetic", "net_spin_moment_μB_per_formula_unit": 6.41, "largest_atomic_spin_moment_μB": 6.86}, "structure": {"cell": {"a": 9.304}, "sites": [["Eu", "2a", 0, 0, 0], ["Ru", "8c", 0.25, 0.25, 0.25], ["Sb", "24g", 0, 0.158, 0.3422]], "relaxed_in": "r²SCAN+rVV10", "starting_structure": "a calculated one from the Materials Project", "before_relaxation": {"space_group": "Im-3", "cell": {"a": 9.341}, "sites": [["Eu", "2a", 0, 0, 0], ["Ru", "8c", 0.25, 0.25, 0.25], ["Sb", "24g", 0, 0.1584, 0.3419]]}}, "notes_on_the_results": {"notes": ["Relaxed EuRu₄Sb₁₂: space group Im-3, 17 atoms in the primitive cell, 23.69 Å³ per atom, 8.32 g/cm³", "Neighbours: Eu has 12 Sb at 3.51 Å. Ru has 6 Sb at 2.62 Å [octahedron, angles 84 to 96°]. Sb has 2 Ru at 2.62 Å (125° apart), 2 Sb at 2.94 Å and 1 Eu at 3.51 Å [4 more Sb at 3.50 Å].", "Formation energy: −0.374 eV per atom, from distorted bcc Eu (space group Cmme, antiferromagnetic in r²SCAN+rVV10), hcp Ru (space group P6_3/mmc) and rhombohedral Sb (space group R-3m).", "Magnetism: undecided, since the lowest states are too close to rank with confidence. One has opposed spins and no net moment, and the results here are for another, which is ferromagnetic, with a net moment of 6.41 μB per formula unit (μ₀M = 0.185 T). The moments within atomic spheres, whose radii are about 0.4 of each atom's shortest bond and so grow with it, are Eu 6.86, Ru −0.07 μB.", "This is the lowest state found from three collinear starts. On the structure relaxed from parallel spins, rougher runs with fewer k-points give the states these energies in meV per Eu, by the share of Eu–Eu pairs that are opposed: parallel, 0; all at 8.06 Å, +2.3; half at 8.06 Å, +8.2. With the full k-points, and relaxed only where that promised a gain, the best other state lies 3.2 meV per Eu higher.", "Band gap (r²SCAN+rVV10): none, so it is a metal. The density of states at the Fermi level, averaged over about 0.1 eV, is 0.56 per eV per atom. Its spin polarisation is 28%, in favour of the majority spin.", "In r²SCAN+rVV10 it is a metal with spin–orbit coupling and without it. The coupling raises the density of states at the Fermi level by 0.01 per eV per atom, to 0.57.", "Spin moments in μB with the coupling (and without it, on the same k-mesh), started from the ground state's own along c: Eu 6.82 (6.86), net 6.35 (6.34) per formula unit. Orbital moments aren't counted.", "In r²SCAN+rVV10 the coupling raises the formation energy by 0.001 eV per atom, to −0.373."]}, "run_times": {"this_calculation": ["r²SCAN+rVV10 single point (17 atoms, 3×3×3 k-mesh, spin-polarised): 18 s on 4 vCPUs (Intel Xeon).", "r²SCAN+rVV10 single point, 7 runs (spin-polarised): from 9 s (17 atoms, 108 k-points, light settings) to 39 s (34 atoms, 108 k-points) on 16 vCPUs, summing to 2.3 min.", "r²SCAN+rVV10 relaxation (17 atoms, 5×5×5 k-mesh, spin-polarised, 5 steps): 13 s on 16 vCPUs (AMD EPYC).", "r²SCAN+rVV10 single point with band energies (17 atoms, 6×6×6 k-mesh, bands at 35 k-points, spin-polarised): 41 s on 16 vCPUs (Intel Xeon).", "r²SCAN+rVV10 single point with density of states (17 atoms, 4×4×4 k-mesh, 8×8×8 k-mesh for the density of states, spin-polarised): 11 s on 16 vCPUs (AMD EPYC).", "r²SCAN+rVV10+SOC single point with density of states (17 atoms, 4×4×4 k-mesh, 8×8×8 k-mesh for the density of states): 8.9 min on 16 vCPUs (AMD EPYC).", "Together these used 3.3 vCPU-hours."]}}